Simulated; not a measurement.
{"material": "amorphous SiO₂/largely crystalline HfO₂ with an oxide layer of 50% W and 50% Zr", "family": "dipole layers between amorphous silica and largely crystalline hafnia", "design": {"dopant": "W", "codopant": "Zr", "share": 50}, "added_cations_1e14_per_cm2": {"W": 3.63, "Zr": 3.63}, "method": "Learned potentials made this structure. NEP89 quenched the two films, and PET-MAD relaxed them, and then, with every mass set to 25 u, melted the middle of the stack at 5000 K, held it at 3200 K for 4.5 ps, cooled it to 1400 K in 9 ps and then to 100 K, and relaxed it. r²SCAN at 500 eV (PAW, Γ point, dipole correction) then relaxed it for up to 12 steps, towards 0.12 eV/Å. Atoms tagged 0 stayed where the potentials put them, and those tagged 2 moved as one body. The undoped stacks' and crystalline oxides' values were calculated beforehand in the DFT code, with the same PAW files. A threshold shift is the vacuum step of a blank, which is the same stack with a layer of HfO₂, less this stack's.", "check_against_measurements": "This method missed its check: for six elements, differences between mean shifts were 0.32 V off, where 0.25 was allowed and predicting no change gives 0.44. That supports a large change's direction, and not its size. The other quantities are unchecked. No measured shift was compared for W. No measured shift was compared for Zr.", "limits": "There is no silicon channel, gate metal or fixed charge, and the layer was put at the interface by hand. The potentials have no explicit long-range electrostatics. PET-MAD's energies favour large dipoles more than r²SCAN's do, so it probably exaggerates differences between layers. The slab's free faces can set its gap. The melt's height is fixed by an assumed volume for each oxide, which the added thickness mostly repeats.", "note": "This is one small glass. Its step scatters from glass to glass by 0.6 to 1.2 V, depending on the layer, so only the mean of many is a prediction. A state's shares are as the DFT code divides it among the atoms, and another division would give other shares.", "zero_of_the_shifts": "The blank only adds HfO₂ to HfO₂, which should shift nothing, yet its vacuum step lies 0.26 ± 0.05 V from that of the stack with no layer, for an unknown cause. So the zero of these shifts is unsure by about that much, and those from the blank were mostly more negative than the measured ones. This layer's mean shift is negative from the blank and positive from the stack with no layer, so the calculation doesn't show which way it moves a threshold.", "threshold_shift_of_all_cells_V": {"mean": -0.053, "standard_error": 0.065, "cells": 128, "mean_from_the_stack_with_no_layer": 0.211}, "r2SCAN": {"vacuum_step_hafnia_less_silica_eV": -1.624, "slab_gap_eV": 3.59, "highest_filled_state_shares": {"Si": 0.0, "O": 0.96, "Hf": 0.04, "W": 0.0, "Zr": 0.0}, "lowest_empty_state_shares": {"Si": 0.01, "O": 0.4, "Hf": 0.08, "W": 0.51, "Zr": 0.01}, "threshold_shift_V": -0.241, "largest_force_left_eV_per_angstrom": 0.119, "dopants": {"W": {"effective_coordination_number": 4.34, "oxygen_bond_angstrom": 1.822, "share_of_its_oxygens_on_Si": 0.05, "share_of_its_oxygens_on_Hf": 0.68}, "Zr": {"effective_coordination_number": 4.87, "oxygen_bond_angstrom": 2.05, "share_of_its_oxygens_on_Si": 0.5, "share_of_its_oxygens_on_Hf": 0.35}}, "Si_O_Si_bridges": 43, "oxygens_on_one_Si": 10, "O_O_bonds": 0}, "structure_from_the_learned_potentials": {"cell_angstrom": [10.5, 10.5, 30.0], "elements": "Si O O O O Si O Si O O O O O O O O Si O O O O Si Si O Si Si Si Si O O O O O O O O O Si O O O Si Si O O O Si O Si Si Si Si O O Si O O O O O O O Si Si O O Si Si O Si O O O O O O O Hf O O O O O O Hf Hf Hf Hf Hf Hf Hf O O Hf Hf Hf Hf Hf Hf Hf Hf Hf Hf O O O O O Hf O O O Hf O O Hf O O O O O O O O O O O O O Hf O O Hf O O O O O Hf O O O O O O O O O W O O O O O O O Zr Zr W O Zr W O O Zr O O O O O W O", "tags": "0000011001100101111111111000100010000001101111100111010010010100111111102211121211121211122221211111122122122111212211122212221222112222111221121111111111111111111111111111", "positions_angstrom": [[9.438, 1.567, 7.37], [3.667, 6.087, 7.53], [10.252, 8.343, 5.75], [7.912, 2.169, 7.523], [0.241, 3.894, 8.651], [9.833, 8.344, 12.41], [5.828, 5.979, 11.939], [0.986, 3.529, 7.278], [6.335, 0.138, 7.285], [6.734, 1.148, 11.561], [4.195, 1.572, 11.344], [3.45, 8.221, 9.053], [4.907, 9.695, 5.393], [1.727, 2.671, 10.37], [9.073, 8.654, 8.249], [4.914, 0.96, 13.828], [1.999, 4.117, 11.136], [2.776, 2.613, 13.395], [1.338, 5.355, 10.284], [2.665, 0.08, 13.06], [9.951, 7.902, 10.836], [6.073, 7.22, 10.892], [5.132, 4.51, 11.928], [0.814, 8.914, 12.71], [10.34, 5.076, 9.66], [6.342, 1.71, 7.64], [2.511, 9.424, 8.463], [1.383, 8.343, 5.953], [0.512, 0.71, 11.408], [2.467, 2.821, 7.4], [5.47, 8.047, 7.333], [5.261, 2.635, 6.824], [3.28, 4.895, 15.325], [9.355, 0.16, 6.59], [1.267, 4.969, 6.604], [10.402, 2.577, 6.514], [9.43, 6.233, 8.99], [3.481, 10.419, 5.805], [10.253, 1.352, 8.764], [1.904, 0.01, 9.478], [5.271, 6.61, 9.603], [2.72, 5.62, 6.283], [1.025, 10.496, 12.77], [0.958, 4.191, 12.483], [5.791, 1.687, 9.15], [5.785, 8.632, 11.621], [9.495, 1.783, 14.121], [7.583, 8.795, 6.005], [6.082, 9.27, 6.469], [3.656, 1.402, 12.861], [5.674, 1.988, 10.711], [8.97, 7.663, 9.555], [2.229, 6.995, 5.519], [9.412, 4.517, 10.894], [9.071, 9.065, 6.661], [2.196, 9.582, 5.234], [9.479, 2.548, 12.676], [1.453, 8.596, 7.559], [3.56, 4.339, 5.617], [7.526, 7.486, 10.213], [3.37, 10.364, 7.445], [8.667, 9.442, 12.466], [4.518, 7.212, 8.342], [3.714, 2.834, 6.304], [9.078, 4.897, 13.603], [0.745, 5.575, 14.85], [9.772, 4.084, 12.395], [9.739, 6.041, 14.595], [7.924, 1.392, 14.299], [0.946, 1.246, 9.941], [3.498, 4.536, 11.577], [3.457, 1.497, 5.374], [0.278, 9.831, 22.739], [3.782, 2.057, 22.947], [2.176, 2.785, 16.259], [8.865, 8.351, 17.843], [2.288, 0.647, 20.869], [7.281, 0.584, 24.328], [5.018, 3.156, 16.362], [7.276, 9.83, 22.741], [9.135, 3.253, 21.151], [4.896, 8.017, 16.435], [1.046, 4.01, 18.219], [5.528, 6.991, 24.759], [7.43, 2.363, 20.497], [3.78, 0.583, 24.326], [7.332, 9.159, 20.349], [5.452, 7.343, 18.344], [0.314, 7.662, 20.083], [2.029, 8.422, 23.223], [9.03, 3.175, 23.243], [9.027, 4.549, 24.712], [2.03, 1.734, 24.763], [0.541, 2.246, 17.31], [5.529, 8.421, 23.223], [3.538, 3.87, 17.381], [0.293, 0.524, 20.736], [4.996, 0.52, 17.971], [3.275, 5.562, 20.818], [3.688, 2.248, 20.412], [3.711, 9.378, 20.643], [7.278, 5.841, 24.338], [3.778, 5.842, 24.337], [7.224, 7.284, 19.466], [9.028, 6.99, 24.758], [5.528, 9.796, 24.69], [4.751, 0.522, 20.161], [2.027, 4.549, 24.712], [5.53, 3.173, 23.244], [5.824, 3.604, 10.782], [7.607, 3.465, 16.008], [8.307, 0.544, 20.439], [0.278, 5.84, 24.336], [1.077, 0.296, 17.19], [3.777, 4.581, 22.758], [0.28, 0.584, 24.326], [8.228, 3.39, 18.793], [3.535, 2.011, 18.438], [1.989, 8.327, 21.138], [0.278, 4.582, 22.757], [5.529, 4.549, 24.712], [7.279, 4.583, 22.757], [3.934, 0.126, 16.356], [0.279, 2.059, 22.948], [9.032, 9.794, 24.691], [2.028, 6.99, 24.757], [3.321, 9.378, 18.568], [3.779, 7.305, 22.942], [0.278, 7.304, 22.94], [9.029, 8.42, 23.224], [6.069, 9.361, 18.614], [6.384, 1.887, 18.79], [2.031, 3.173, 23.243], [9.03, 1.733, 24.765], [7.279, 7.304, 22.94], [7.281, 2.059, 22.949], [2.023, 3.401, 21.11], [9.155, 1.379, 17.218], [0.268, 4.063, 20.074], [5.532, 1.734, 24.766], [2.03, 9.796, 24.692], [5.57, 8.712, 21.195], [0.258, 2.012, 19.436], [3.774, 9.83, 22.738], [5.441, 3.705, 13.315], [9.627, 5.961, 19.199], [6.482, 1.077, 16.55], [0.451, 9.623, 19.453], [7.66, 2.316, 17.363], [1.368, 5.858, 20.444], [6.84, 6.117, 17.43], [9.131, 8.366, 21.043], [4.123, 7.109, 19.914], [10.33, 2.736, 15.233], [0.101, 0.581, 13.964], [3.821, 7.453, 14.164], [6.827, 10.014, 12.715], [1.707, 3.833, 14.591], [4.458, 6.378, 15.462], [9.551, 7.331, 13.639], [4.254, 9.423, 14.856], [8.513, 6.665, 17.869], [6.124, 9.273, 14.396], [1.073, 7.668, 18.124], [6.095, 2.535, 14.786], [2.203, 8.674, 15.898], [5.959, 5.81, 14.917], [9.125, 6.214, 16.126], [4.204, 5.86, 17.4], [3.864, 4.273, 19.507], [1.824, 9.198, 17.508], [5.545, 2.914, 21.156]]}, "structure_after_r2SCAN": {"cell_angstrom": [10.5, 10.5, 30.0], "elements": "Si O O O O Si O Si O O O O O O O O Si O O O O Si Si O Si Si Si Si O O O O O O O O O Si O O O Si Si O O O Si O Si Si Si Si O O Si O O O O O O O Si Si O O Si Si O Si O O O O O O O Hf O O O O O O Hf Hf Hf Hf Hf Hf Hf O O Hf Hf Hf Hf Hf Hf Hf Hf Hf Hf O O O O O Hf O O O Hf O O Hf O O O O O O O O O O O O O Hf O O Hf O O O O O Hf O O O O O O O O O W O O O O O O O Zr Zr W O Zr W O O Zr O O O O O W O", "tags": "0000011001100101111111111000100010000001101111100111010010010100111111102211121211121211122221211111122122122111212211122212221222112222111221121111111111111111111111111111", "positions_angstrom": [[9.438, 1.567, 7.37], [3.667, 6.087, 7.53], [10.252, 8.343, 5.75], [7.912, 2.169, 7.523], [0.241, 3.894, 8.651], [9.759, 8.317, 12.399], [5.772, 5.98, 11.926], [0.986, 3.529, 7.278], [6.335, 0.138, 7.285], [6.675, 1.186, 11.561], [4.127, 1.549, 11.27], [3.45, 8.221, 9.053], [4.907, 9.695, 5.393], [1.688, 2.65, 10.376], [9.073, 8.654, 8.249], [4.825, 0.95, 13.738], [1.934, 4.098, 11.139], [2.672, 2.586, 13.298], [1.282, 5.352, 10.306], [2.592, 0.051, 13.008], [9.92, 7.914, 10.824], [6.051, 7.211, 10.877], [5.059, 4.52, 11.898], [0.736, 8.875, 12.743], [10.306, 5.064, 9.653], [6.342, 1.71, 7.64], [2.511, 9.424, 8.463], [1.383, 8.343, 5.953], [0.452, 0.664, 11.382], [2.467, 2.821, 7.4], [5.47, 8.047, 7.333], [5.261, 2.635, 6.824], [3.157, 4.876, 15.24], [9.355, 0.16, 6.59], [1.267, 4.969, 6.604], [10.402, 2.577, 6.514], [9.43, 6.233, 8.99], [3.481, 10.419, 5.805], [10.253, 1.352, 8.764], [1.899, 0.001, 9.483], [5.266, 6.588, 9.589], [2.72, 5.62, 6.283], [0.948, 10.456, 12.748], [0.849, 4.151, 12.45], [5.778, 1.676, 9.138], [5.759, 8.641, 11.569], [9.397, 1.748, 14.05], [7.583, 8.795, 6.005], [6.082, 9.27, 6.469], [3.567, 1.384, 12.777], [5.615, 1.994, 10.686], [8.949, 7.657, 9.544], [2.229, 6.995, 5.519], [9.34, 4.484, 10.841], [9.071, 9.065, 6.661], [2.196, 9.582, 5.234], [9.375, 2.5, 12.599], [1.453, 8.596, 7.559], [3.56, 4.339, 5.617], [7.511, 7.454, 10.206], [3.37, 10.364, 7.445], [8.607, 9.43, 12.455], [4.518, 7.212, 8.342], [3.714, 2.834, 6.304], [8.953, 4.841, 13.546], [0.631, 5.534, 14.785], [9.668, 4.039, 12.342], [9.621, 5.982, 14.536], [7.834, 1.34, 14.227], [0.925, 1.225, 9.939], [3.423, 4.549, 11.577], [3.457, 1.497, 5.374], [0.155, 9.842, 22.618], [3.659, 2.068, 22.826], [2.068, 2.759, 16.173], [8.753, 8.314, 17.728], [2.167, 0.64, 20.76], [7.158, 0.595, 24.206], [4.909, 3.113, 16.28], [7.154, 9.841, 22.619], [9.016, 3.256, 21.037], [4.76, 8.0, 16.329], [0.95, 3.993, 18.128], [5.406, 7.002, 24.637], [7.301, 2.388, 20.388], [3.657, 0.594, 24.205], [7.198, 9.164, 20.228], [5.332, 7.33, 18.222], [0.193, 7.637, 19.983], [1.906, 8.433, 23.102], [8.907, 3.186, 23.122], [8.904, 4.56, 24.591], [1.907, 1.745, 24.642], [0.438, 2.214, 17.228], [5.406, 8.432, 23.102], [3.425, 3.859, 17.282], [0.186, 0.488, 20.619], [4.891, 0.544, 17.851], [3.165, 5.561, 20.697], [3.566, 2.24, 20.301], [3.595, 9.38, 20.515], [7.155, 5.852, 24.216], [3.656, 5.852, 24.216], [7.106, 7.279, 19.36], [8.905, 7.001, 24.637], [5.405, 9.806, 24.569], [4.634, 0.524, 20.052], [1.904, 4.56, 24.591], [5.407, 3.184, 23.123], [5.734, 3.612, 10.746], [7.502, 3.458, 15.894], [8.147, 0.557, 20.306], [0.156, 5.851, 24.215], [0.962, 0.281, 17.082], [3.654, 4.592, 22.637], [0.157, 0.595, 24.205], [8.104, 3.434, 18.688], [3.406, 1.993, 18.333], [1.867, 8.333, 21.022], [0.155, 4.593, 22.635], [5.406, 4.56, 24.59], [7.156, 4.594, 22.636], [3.876, 0.149, 16.22], [0.156, 2.07, 22.826], [8.909, 9.805, 24.57], [1.905, 7.001, 24.635], [3.182, 9.393, 18.444], [3.656, 7.316, 22.82], [0.155, 7.315, 22.818], [8.906, 8.431, 23.102], [5.925, 9.355, 18.506], [6.253, 1.935, 18.682], [1.908, 3.184, 23.122], [8.907, 1.744, 24.644], [7.156, 7.315, 22.819], [7.158, 2.07, 22.827], [1.907, 3.407, 20.998], [9.042, 1.382, 17.15], [0.156, 4.058, 19.968], [5.409, 1.744, 24.644], [1.907, 9.807, 24.57], [5.447, 8.706, 21.079], [0.141, 1.996, 19.348], [3.651, 9.84, 22.617], [5.349, 3.696, 13.272], [9.495, 5.941, 19.143], [6.417, 1.068, 16.467], [0.35, 9.602, 19.315], [7.558, 2.338, 17.273], [1.259, 5.853, 20.344], [6.714, 6.09, 17.333], [9.019, 8.403, 20.924], [4.0, 7.107, 19.786], [10.216, 2.718, 15.152], [0.023, 0.562, 13.928], [3.687, 7.454, 14.041], [6.773, 10.027, 12.686], [1.594, 3.801, 14.519], [4.305, 6.383, 15.35], [9.432, 7.276, 13.588], [4.137, 9.424, 14.744], [8.383, 6.631, 17.792], [6.012, 9.275, 14.332], [0.952, 7.601, 18.048], [5.994, 2.496, 14.708], [2.119, 8.653, 15.85], [5.809, 5.814, 14.821], [9.007, 6.151, 16.065], [4.087, 5.851, 17.294], [3.746, 4.268, 19.394], [1.663, 9.164, 17.444], [5.416, 2.93, 21.045]]}, "run_times": ["melt and quench of 2 cells with the learned potential PET-MAD, 64 runs (172 atoms): 2,809 to 6,011 s each on 4 vCPUs (AMD EPYC, Intel Xeon).", "r²SCAN relaxation, 128 runs (172 atoms): 131 to 934 s each on 16 vCPUs (AMD EPYC, Intel Xeon).", "HSE06 single point, 4 runs (172 atoms): 763 to 1,164 s each on 16 vCPUs (Intel Xeon)."]}